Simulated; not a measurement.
{"formula": "KCu2NbSe4", "space_group": "Ama2", "property": "point defect", "of": {"defect": "K vacancy"}, "method": {"name": "r²SCAN+rVV10 supercell at one k-point, searched from several starting structures in PBEsol, corrected for its size, and set against HSE06's band edges", "program": "VASP 6.6.1, with our DFT code for the band edges and the permittivity, and pydefect 0.10.1 for the correction"}, "notes": ["Charges from +1 to −1 were calculated, in a supercell of 48 atoms whose images lie 9.5 Å apart. There, at one mean-value k-point, away from Γ, VASP relaxed six defect structures with PBEsol, and then, with r²SCAN+rVV10, the best at each charge that the defect held. A relaxation stops, often at its first step in the second functional, once it is predicted to gain under 4 meV more in the first or 8 meV in the second, and that gain is counted. One that runs out of steps may have up to 50 meV left. The size correction (after Kumagai and Oba) uses a static permittivity of 8.4 to 14.1 by axis.", "The remaining notes are on the crystal's structure and ground state.", "r²SCAN+rVV10 puts Cu's and Ag's filled d levels too high, so such a compound's gap is typically 0.6 to 1.1 eV too narrow, and can close."], "values": {"host_band_gap_eV": 2.21, "stable_charges": [0, -1], "transition_levels": [{"charges": "0/-1", "above_valence_band_eV": 0.13, "below_conduction_band_eV": 2.08, "kind": "shallow acceptor"}], "formation_energy_with_fermi_level_at_valence_band_top_eV": {"0": 1.24, "-1": 1.37}, "formation_energy_with_fermi_level_in_mid_gap_eV": 0.26, "growth_for_these_energies": {"favours_the_defect": "most", "chemical_potentials_from_elements_at_0_K_eV": {"K": -2.54}, "in_equilibrium_with": ["solid Cu₃NbSe₄ from the Materials Project", "solid NbSe₃ from the Materials Project", "solid K₃CuNb₂Se₁₂ from the Materials Project"]}, "opposite_growth": {"chemical_potentials_from_elements_at_0_K_eV": {"K": -2.01}, "in_equilibrium_with": ["elemental Cu", "solid K₃Cu₃Nb₂Se₈ from the Materials Project"], "adds_to_formation_energy_eV": 0.52}}, "structure": {"cell": {"a": 7.62, "b": 18.814, "c": 5.639}, "sites": [["K", "4b", 0.25, 0.1822, 0], ["Cu", "4a", 0, 0, 0.2634], ["Cu", "4b", 0.25, 0.3929, 0.2453], ["Nb", "4b", 0.25, 0.3895, 0.7454], ["Se", "4b", 0.25, 0.2868, 0.4904], ["Se", "4b", 0.25, 0.4972, 0.4972], ["Se", "8c", 0.0089, 0.1076, 0.4964]], "relaxed_in": "r²SCAN+rVV10", "starting_structure": "a measured one from the Crystallography Open Database"}, "ground_state": {"method": "r²SCAN+rVV10", "program": "our DFT code", "energy_above_hull_meV_per_atom": 0, "magnetic_order": "none"}, "notes_on_the_results": {"notes": ["Aligned by the mean electrostatic potential, HSE06's valence-band top lies 0.42 eV below r²SCAN+rVV10's, and its conduction-band bottom 0.21 eV above r²SCAN+rVV10's, whose gap is 1.59 eV with the supercell's settings. Unless it is said below, a deep level stays put while those edges move, so its depth changes by that edge's shift.", "The level (0/−1) is shallow: no deeper state of its hole was found by a search that began in PBEsol, and a hydrogen-like model with a calculated band mass of 1 free-electron masses binds it by roughly 0.13 eV.", "At a charge of −1, its 9 nearest Se (at first 3.39 to 3.85 Å away) move by up to 0.2 Å outwards and 0.1 Å inwards.", "With the Fermi level less than 0.84 eV below the conduction-band bottom its energy is below zero, so it would form until it had pushed the Fermi level back."], "on_the_method": {"known_error": "This sort of defect wasn't checked systematically, but donors' levels deeper than 0.1 eV were 0.4 eV from measured ones on average, and anion vacancies' 0.6 eV; formation energies were 0.5 eV off for Schottky and Frenkel pairs, nearly all in halides, and a like calculation of neutral oxygen vacancies was 0.8 eV off."}}, "run_times": {"this_property": ["Our DFT code, r²SCAN single point, 2 runs (16 atoms): 21 s (24 k-points) and 43 s (120 k-points) on 4 vCPUs (AMD EPYC).", "Our DFT code, r²SCAN single point with band energies (16 atoms, 24 k-points, bands at 50 k-points): 20 s on 16 vCPUs (AMD EPYC).", "Our DFT code, r²SCAN single point with band energies (16 atoms, 24 k-points, bands at 18 k-points): 38 s on 4 vCPUs (AMD EPYC).", "Our DFT code, HSE06 single point with band energies (16 atoms, 36 k-points, bands at 3 k-points): 4.2 min on 16 vCPUs (AMD EPYC).", "Our DFT code, r²SCAN single point with band energies (16 atoms, 48 k-points, bands at 4 k-points): 33 s on 4 vCPUs (Intel Xeon).", "Our DFT code, r²SCAN DFPT Γ-point phonons, permittivity and Born charges with their ground state (16 atoms, 48 k-points, further k-points of its own for the field's response): 1.9 min on 16 vCPUs (AMD EPYC).", "Our DFT code, r²SCAN DFPT Γ-point phonons with their ground state (16 atoms, 162 k-points): 2.4 min on 16 vCPUs (AMD EPYC).", "pydefect, finite-size charge corrections, 5 runs: 2 to 3 s each on 4 vCPUs (AMD EPYC), summing to 14 s.", "Its runs, timed or not, include those on the perfect crystal, and any on an element, but not those behind its hull of competing phases."]}}